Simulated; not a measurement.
{"formula": "Pd5Bi4", "space_group": "C2/m", "property": "relaxed structure and formation energy", "method": {"name": "r²SCAN", "program": "dft", "known_error": "On compounds other than oxides and halides in our tests, it missed measured formation enthalpies by 0.06 eV per atom and volumes by 1.6% on average. Its competing phases and elements may have used any of our builds. Put on one zero, their energies agreed within 0.13 meV per atom in nine of ten, but about one magnetic run in fifty ended in another state."}, "notes": ["A learned potential took the relaxation's first steps, and DFT finished it. No distortion of lower symmetry was looked for, except any that an order of spins or orbitals brings, so the crystal may be unstable against one.", "The values with spin–orbit coupling rest on a further run, with no atom moved. All the others leave it out. In our tests on four compounds of Pb, formation energies lay 0.12 eV per atom below measured enthalpies on average without the coupling, and 0.03 below with it.", "The hull is built from a list of measured and predicted phases of these elements, in the same method. Most of those were relaxed by a learned potential and then loosely by DFT, which in a few left the potential's cell as it was.", "In our tests the cohesive energies of 22 transition metals missed by 0.4 eV per atom on average, and a compound carries its elements' errors in proportion.", "Without spin–orbit coupling, which lowers free atoms of Tl, Pb, Bi and Po, the cohesive energy is too high.", "The states at the Fermi level are averaged over about 0.1 eV.", "A label such as Pd1 counts that element's sites, in the structure's order.", "The formation energy is relative to fcc Pd (ferromagnetic in r²SCAN, unlike the real metal; the moments lower that metal by about 10 meV per Pd atom) and rhombohedral Bi.", "Our list of phases has no other structure of this formula, so none was compared."], "structure": {"cell": {"a": 10.488, "b": 3.783, "c": 10.492, "beta": 115.8}, "sites": [["Pd", "2a", 0, 0, 0], ["Pd", "4i", 0.3643, 0, 0.3849], ["Pd", "4i", 0.4384, 0, 0.1576], ["Bi", "4i", 0.0919, 0, 0.3856], ["Bi", "4i", 0.2778, 0, 0.8501]], "relaxed_in": "r²SCAN", "before_relaxation": {"source": "a calculated one from the Open Quantum Materials Database", "space_group": "C2/m", "cell": {"a": 10.516, "b": 3.808, "c": 10.567, "beta": 115.68}, "sites": [["Pd", "2a", 0, 0, 0], ["Pd", "4i", 0.3643, 0, 0.3872], ["Pd", "4i", 0.4284, 0, 0.1523], ["Bi", "4i", 0.0883, 0, 0.3818], ["Bi", "4i", 0.2811, 0, 0.8452]]}}, "values": {"formation_energy_eV_per_atom": -0.214, "energy_above_hull_meV_per_atom": 73, "cohesive_energy_eV_per_atom": 3.51, "band_gap_eV": 0.0, "states_at_fermi_level_per_eV_per_atom": 0.46, "unenhanced_sommerfeld_coefficient_mJ_per_K2_per_mol_of_atoms": 1.08, "density_g_per_cm3": 12.12, "volume_Å3_per_atom": 20.82, "magnetic_order": "none", "formation_energy_with_spin_orbit_eV_per_atom": -0.153, "band_gap_with_spin_orbit_eV": 0.0, "states_at_fermi_level_with_spin_orbit_per_eV_per_atom": 0.46, "dimensions_of_bonding": 3, "is_polar": false, "nearest_neighbours_Å": {"Pd–Pd": 2.77, "Pd–Bi": 2.86}, "neighbours": {"Pd1": "4 Pd at 2.77 Å and 4 Bi at 2.88 Å", "Pd2": "2 Pd at 2.81 and 2.82 Å and 7 Bi at 2.86 to 3.04 Å", "Pd3": "3 Pd (2 at 2.77 and 1 at 2.81 Å) and 6 Bi (3 at 2.92, 2 at 2.93 and 1 at 3.01 Å)", "Bi1": "7 Pd at 2.86 to 3.04 Å", "Bi2": "8 Pd at 2.88 to 3.01 Å"}, "shortest_distances_of_other_pairs_Å": {"Bi–Bi": 3.58}, "lowest_mixture_of_other_formulas": [{"formula": "PdBi", "space_group": "P6_3/mmc", "share_of_atoms": 0.741, "formation_energy_eV_per_atom": -0.298, "structure_is_from": "the Materials Project"}, {"formula": "Pd5Bi2", "space_group": "C2/m", "share_of_atoms": 0.259, "formation_energy_eV_per_atom": -0.256, "structure_is_from": "the Materials Project"}], "energy_above_that_mixture_meV_per_atom": 73}, "notes_on_the_results": {"notes": ["The relaxed crystal is itself among the listed phases, one from OQMD.", "No lower state came from starting with parallel spins."]}, "run_times": {"relaxation_and_ground_state": ["The learned potential PET-MAD, first guess at the structure, which DFT may not use (9 atoms): 14 s on 4 vCPUs (AMD EPYC).", "r²SCAN single point, 2 runs (9 atoms): 11 s (200 k-points, light settings) and 13 s (48 k-points, spin-polarised) on 4 vCPUs (AMD EPYC).", "r²SCAN single point, 3 runs (9 atoms): from 8 s (200 k-points, spin-polarised, light settings) to 12 s (480 k-points) on 16 vCPUs (AMD EPYC), summing to 30 s.", "r²SCAN relaxation, 2 runs (9 atoms): 22 s (480 k-points, 5 steps) and 46 s (240 k-points, 6 steps) on 16 vCPUs (AMD EPYC).", "r²SCAN single point with band energies (9 atoms, 288 k-points, bands at 333 k-points): 21 s on 16 vCPUs (AMD EPYC).", "r²SCAN single point with density of states (9 atoms, 135 k-points, 1,080-point k-mesh for the density of states): 16 s on 16 vCPUs (AMD EPYC).", "r²SCAN+SOC single point with density of states (9 atoms, 135 k-points, 1,080-point k-mesh for the density of states): 51 s on 16 vCPUs (AMD EPYC).", "Together these used 52 vCPU-minutes."]}}